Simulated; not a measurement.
{"subject": "A step of wet etching: the Si–Ge bond of Si(GeH₃)₃–GeH₃, attacked in water by water, helped by NH₃, with 3 further water molecules", "context": "The cluster is a free molecule that stands for one site of SiGe, with no lattice to hold it. The etchant is met in ammonia and the SC-1 clean. Clusters and etchants are crossed systematically, so this needn't be a workable etch, and one step's rate isn't a film's etch rate.", "cluster_smiles": "[GeH3][Si:1]([GeH3])([GeH3])[GeH3:2]", "etchant_smiles": "[OH2:3].N", "numbered_atoms": "1 is the centre, 2 leaves it, and 3 or an atom like it attacks. Protons on N, O, S and halogens are free to move, so the names are of the starting forms.", "total_charge": 0, "method": {"search": "A learned potential (OrbMol-v2), with a correction for the solvent that we fitted to DFT, searched at random for the complexes, intermediates and saddles, with protons passing directly or by way of the other molecules. It kept only paths on which the named etchant breaks the named bond, though a water may bind the centre too, and which leave the cluster's other bonds whole. So an attack by another of the molecules, on another bond or on a capping group may be faster. Most of that search ran on a quicker network that we taught to copy the potential, which then refined the lowest. All structures are closed shells, so no path by way of radicals, or of the solid's own electrons and holes, was searched.", "structures_and_vibrations": "B3LYP-D4 in PySCF, in a C-PCM continuum of water with SMD's radii (but at least 2 Å for metals), then converged the lowest candidates, followed each saddle downhill to both its ends by relaxations in short steps, and gave the vibrations, by differences of its forces. Its basis is def2-SVP on H to F, and def2-TZVP on heavier atoms without the main groups' f functions, with diffuse functions on N, chalcogens and halogens. Every structure, vibration and energy here is from DFT or beyond. ", "energies": "Final energies are single points by PySCF, in the def2-TZVPD basis with density fitting, in SMD's continuum of water at 25 °C, with SMD18's radii for Br and I and at least 2 Å for each metal. Elements past Kr have def2's scalar-relativistic core potentials, and there is no other relativity, no spin–orbit coupling and no counterpoise correction. The second continuum is C-PCM, with 1.2 times the van der Waals radii (1.32 Å for H, and at least 2.4 Å for metals) and no surface tensions. The values in a vacuum are on the same structures. There most ions with two or more negative charges don't bind their last electrons, which only the basis holds in. CCSD(T) is a composite estimate of its basis limit in a vacuum, with ωB97M-V's solvation energy added: Hartree–Fock in quadruple zeta, MP2's correlation extrapolated from triple and quadruple zeta (both by PySCF), and Psi4's DLPNO-CCSD(T) less its local MP2 in triple zeta, with its normal cut-offs, but for a tight one on pairs and looser ones on triples. The bases are jun-cc-pV(n+d)Z for H, B to F and Al to Cl, cc-pwCVnZ for the d block, and aug-cc-pwCVnZ less its highest diffuse shell for the heavier p block, with core potentials from Cu on. The d block's outer cores and the heavier p block's d shells are correlated, and other cores are frozen. On 14 small reactions of ours, the local approximation was 0.014 eV (0.6% of their mean size) from canonical CCSD(T) on average, and at most 0.04 eV (3%), and bound every complex a little too weakly.", "charges_and_bond_orders": "Charges, Wiberg's bond orders (both in intrinsic atomic orbitals) and frontier levels are ωB97M-V's in SMD. Atoms are numbered by their lines in that point's own structure, and angles are in degrees.", "free_energies": "A free energy adds to each method's energy the zero-point and thermal terms of a rigid rotor and harmonic oscillator, with Grimme's free-rotor entropy for soft modes, at 1 mol/L. Each state is the lowest arrangement that was found for it, with no symmetry number or entropy of conformers, so values are for one bond. Changes of conformer and of hydrogen bonds, the moves of protons away from an intermediate's centre or within the reactants' and products' complexes, and a metal's uptake of water are all taken to be fast.", "barriers_and_rates": "The barrier is the largest rise in free energy along the path, from the separate reactants, their complex, or any intermediate that is reached before that rise's top. B3LYP-D4, with estimated thermal terms, judges which minima off the path are so reached. But where such a minimum seemed deep enough to raise the barrier, and its way in lay within about 30 kJ/mol of that top, ωB97M-V at 25 °C settles it for all methods. Every method's barrier is along the path that is lowest by ωB97M-V, which needn't be its own lowest. Rates are Eyring's, with no tunnelling or recrossing. The continuum is that of pure water at 25 °C at every temperature, which is a rough stand-in for a hot or concentrated bath, and its own entropy is counted in the energy. Bringing molecules together costs a gas's entropy here, so a barrier from the separate reactants probably grows too fast with temperature, by roughly 15 kJ/mol in 100 K, and these rates give no reliable activation energy."}, "known_errors": "These calculations missed their check against measurements, in every method. On 31 measured rates of molecules in water, ωB97M-V's barriers are 13 kJ/mol (17%) off on average, which is over a hundredfold in rate. It orders 49 of 53 clearly different pairs of molecules' rates rightly, but its differences are about as far off as the measured ones are large. Against 19 etch rates of Si, Ge and their compounds, each taken as one site's barrier, it's 27 kJ/mol (30%) off, and orders only 16 of 21 clear pairs rightly, so it doesn't predict selectivities. Its 22 activation energies are 30 kJ/mol (51%) too low on average. No molecule tested an oxidation, fluoride's attack on Si, or any bond of Si or Ge but Si–O, and nothing tested HfO₂, ZrO₂, a low-k film or any III–V compound but AlN. For bonds of Ge, ωB97M-V rightly makes SiGe slower than Si in TMAH, but with a barrier 40 kJ/mol (46%) too high. That of Ge in H₂O₂ is 57 (83%) too high, which wrongly makes it slower than Si there, though it really etches far faster. Water's own path also runs in such a bath, so a barrier above water's doesn't mean that this etchant slows the step. In our own tests, three new searches in place of the one, with an earlier and less thorough way of following them up, moved 102 barriers by 4 kJ/mol (6%) on average, 13 of them by over 10, and by at most 26. Converging and vibrating the structures again in a triple-zeta basis on every atom moved 21 smaller cases' barriers by 1.2 kJ/mol (1.4%) on average, and by at most 4. The forces leave out the grid's response. Adding it, on a finer grid, moved 34 structures' free energies by 0.3 kJ/mol on average (0.4% of a typical barrier), and by at most 3.", "separate_reactants": {"about": "The zero of every level is the cluster alone at 1 mol/L, and the etchant together with its waters at 1 mol/L, each in the continuum.", "cluster": {"centre": "Si2", "centre's_charge": -0.01, "centre's_neighbours": [{"atoms": "Si2–Ge5", "group": "GeH₃, which leaves", "length_ang": 2.39, "bond_order": 0.99, "charge": 0.26}, {"atoms": "Si2–Ge1", "group": "GeH₃", "length_ang": 2.391, "bond_order": 0.99, "charge": 0.26, "angle_from_the_leaving_atom": 110}, {"atoms": "Si2–Ge3", "group": "GeH₃", "length_ang": 2.39, "bond_order": 0.99, "charge": 0.26, "angle_from_the_leaving_atom": 110}, {"atoms": "Si2–Ge4", "group": "GeH₃", "length_ang": 2.39, "bond_order": 0.99, "charge": 0.26, "angle_from_the_leaving_atom": 109}], "highest_filled_eV": -9.429, "lowest_empty_eV": 1.187}, "etchant_with_its_waters": {"molecules": "NH₃ + 4 H₂O", "highest_filled_eV": -10.638, "imaginary_modes_counted_as_real_per_cm": ["34i"]}}, "mechanism": "associative: the centre takes a new group, and the bond breaks afterwards", "lowest_path_found": [{"point": "the reactants' complex", "molecules": "Ge₄SiH₁₂ + NH₃ + 4 H₂O", "free_energy_at_25_C_kJ_per_mol": {"ωB97M-V": 27.3, "PBE0-D3(BJ)": 25.8, "r²SCAN-D4": 28.0, "LC-ωPBE-D3(BJ)": 25.3, "ωB97M-V in C-PCM": 46.8}, "energy_without_thermal_terms_by_ωB97M-V_kJ_per_mol": -32.7, "centre": "Si2", "centre's_charge": -0.02, "centre's_neighbours": [{"atoms": "Si2–Ge5", "group": "GeH₃, which leaves", "length_ang": 2.39, "bond_order": 0.99, "charge": 0.25}, {"atoms": "Si2–Ge1", "group": "GeH₃", "length_ang": 2.394, "bond_order": 0.99, "charge": 0.25, "angle_from_the_leaving_atom": 111}, {"atoms": "Si2–Ge3", "group": "GeH₃", "length_ang": 2.392, "bond_order": 0.99, "charge": 0.26, "angle_from_the_leaving_atom": 108}, {"atoms": "Si2–Ge4", "group": "GeH₃", "length_ang": 2.391, "bond_order": 0.99, "charge": 0.25, "angle_from_the_leaving_atom": 110}]}, {"point": "saddle 1", "what": "Between the two ends of its descents, Si2–O9 forms and H31 moves from O9 to N7.", "unstable_mode_per_cm": "130i", "that_mode_mostly_changes": ["Si2–O9"], "free_energy_at_25_C_kJ_per_mol": {"ωB97M-V": 88.1, "PBE0-D3(BJ)": 85.3, "r²SCAN-D4": 81.8, "LC-ωPBE-D3(BJ)": 90.2, "ωB97M-V in C-PCM": 85.1}, "energy_without_thermal_terms_by_ωB97M-V_kJ_per_mol": 22.3, "centre": "Si2", "centre's_charge": 0.2, "centre's_neighbours": [{"atoms": "Si2–Ge5", "group": "GeH₃, which leaves", "length_ang": 2.39, "bond_order": 0.96, "charge": 0.24}, {"atoms": "Si2–Ge1", "group": "GeH₃", "length_ang": 2.393, "bond_order": 0.96, "charge": 0.24, "angle_from_the_leaving_atom": 119}, {"atoms": "Si2–Ge3", "group": "GeH₃", "length_ang": 2.391, "bond_order": 0.97, "charge": 0.24, "angle_from_the_leaving_atom": 119}, {"atoms": "Si2–Ge4", "group": "GeH₃", "length_ang": 2.483, "bond_order": 0.83, "charge": 0.07, "angle_from_the_leaving_atom": 97}, {"atoms": "Si2–O9", "group": "OH", "length_ang": 2.245, "bond_order": 0.19, "charge": -0.89, "hydrogen_bonds_accepted": 2, "angle_from_the_leaving_atom": 84}], "other_changing_bonds": [{"atoms": "N7–H31", "length_ang": 1.091, "bond_order": 0.68}, {"atoms": "O9–H31", "length_ang": 1.55, "bond_order": 0.19}]}, {"point": "intermediate 1", "what": "an adduct", "molecules": "Ge₄SiH₁₃O⁻ + NH₄⁺ + 3 H₂O", "free_energy_at_25_C_kJ_per_mol": {"ωB97M-V": 73.1, "PBE0-D3(BJ)": 72.0, "r²SCAN-D4": 68.5, "LC-ωPBE-D3(BJ)": 80.8, "ωB97M-V in C-PCM": 66.3}, "energy_without_thermal_terms_by_ωB97M-V_kJ_per_mol": 12.3, "centre": "Si2", "centre's_charge": 0.4, "centre's_neighbours": [{"atoms": "Si2–Ge5", "group": "GeH₃, which leaves", "length_ang": 2.396, "bond_order": 0.95, "charge": 0.2}, {"atoms": "Si2–Ge1", "group": "GeH₃", "length_ang": 2.691, "bond_order": 0.59, "charge": -0.1, "angle_from_the_leaving_atom": 86}, {"atoms": "Si2–Ge3", "group": "GeH₃", "length_ang": 2.397, "bond_order": 0.95, "charge": 0.2, "angle_from_the_leaving_atom": 119}, {"atoms": "Si2–Ge4", "group": "GeH₃", "length_ang": 2.397, "bond_order": 0.95, "charge": 0.2, "angle_from_the_leaving_atom": 120}, {"atoms": "Si2–O9", "group": "OH", "length_ang": 1.856, "bond_order": 0.41, "charge": -0.87, "hydrogen_bonds_accepted": 2, "angle_from_the_leaving_atom": 91}], "imaginary_modes_counted_as_real_per_cm": ["21i"]}, {"point": "saddle 2", "what": "Between the two ends of its descents, Si2–Ge5 breaks.", "unstable_mode_per_cm": "98i", "that_mode_mostly_changes": ["Si2–Ge5"], "free_energy_at_25_C_kJ_per_mol": {"ωB97M-V": 90.7, "PBE0-D3(BJ)": 88.3, "r²SCAN-D4": 83.5, "LC-ωPBE-D3(BJ)": 104.6, "ωB97M-V in C-PCM": 89.9}, "energy_without_thermal_terms_by_ωB97M-V_kJ_per_mol": 30.0, "centre": "Si2", "centre's_charge": 0.54, "centre's_neighbours": [{"atoms": "Si2–Ge5", "group": "GeH₃, which leaves", "length_ang": 2.767, "bond_order": 0.5, "charge": -0.15}, {"atoms": "Si2–Ge1", "group": "GeH₃", "length_ang": 2.497, "bond_order": 0.75, "charge": 0.05, "angle_from_the_leaving_atom": 174}, {"atoms": "Si2–Ge3", "group": "GeH₃", "length_ang": 2.399, "bond_order": 0.93, "charge": 0.19, "angle_from_the_leaving_atom": 88}, {"atoms": "Si2–Ge4", "group": "GeH₃", "length_ang": 2.399, "bond_order": 0.93, "charge": 0.2, "angle_from_the_leaving_atom": 88}, {"atoms": "Si2–O9", "group": "OH", "length_ang": 1.732, "bond_order": 0.61, "charge": -0.84, "hydrogen_bonds_accepted": 2, "angle_from_the_leaving_atom": 85}]}, {"point": "intermediate 2", "what": "an intermediate with the bond broken and a new group on the centre", "molecules": "Ge₃SiH₁₀O + GeH₃⁻ + NH₄⁺ + 3 H₂O", "free_energy_at_25_C_kJ_per_mol": {"ωB97M-V": 62.2, "PBE0-D3(BJ)": 64.5, "r²SCAN-D4": 57.8, "LC-ωPBE-D3(BJ)": 78.7, "ωB97M-V in C-PCM": 67.4}, "energy_without_thermal_terms_by_ωB97M-V_kJ_per_mol": 9.3, "centre": "Si2", "centre's_charge": 0.59, "centre's_neighbours": [{"atoms": "Si2–Ge5", "group": "GeH₃, which leaves", "length_ang": 4.26, "bond_order": 0, "charge": -0.36}, {"atoms": "Si2–Ge1", "group": "GeH₃", "length_ang": 2.398, "bond_order": 0.95, "charge": 0.2, "angle_from_the_leaving_atom": 94}, {"atoms": "Si2–Ge3", "group": "GeH₃", "length_ang": 2.397, "bond_order": 0.95, "charge": 0.21, "angle_from_the_leaving_atom": 80}, {"atoms": "Si2–Ge4", "group": "GeH₃", "length_ang": 2.39, "bond_order": 0.97, "charge": 0.23, "angle_from_the_leaving_atom": 147}, {"atoms": "Si2–O9", "group": "OH", "length_ang": 1.683, "bond_order": 0.72, "charge": -0.85, "hydrogen_bonds_accepted": 2, "angle_from_the_leaving_atom": 43}], "imaginary_modes_counted_as_real_per_cm": ["3i"]}, {"point": "saddle 3", "what": "Between the two ends of its descents, H30 moves from O9 to Ge5.", "unstable_mode_per_cm": "1292i", "that_mode_mostly_changes": ["O9–H30", "Ge5–H30"], "free_energy_at_25_C_kJ_per_mol": {"ωB97M-V": 75.4, "PBE0-D3(BJ)": 70.9, "r²SCAN-D4": 57.6, "LC-ωPBE-D3(BJ)": 83.1, "ωB97M-V in C-PCM": 78.2}, "energy_without_thermal_terms_by_ωB97M-V_kJ_per_mol": 27.1, "centre": "Si2", "centre's_charge": 0.63, "centre's_neighbours": [{"atoms": "Si2–Ge5", "group": "GeH₃, which leaves", "length_ang": 4.115, "bond_order": 0, "charge": -0.12}, {"atoms": "Si2–Ge1", "group": "GeH₃", "length_ang": 2.4, "bond_order": 0.94, "charge": 0.18, "angle_from_the_leaving_atom": 135}, {"atoms": "Si2–Ge3", "group": "GeH₃", "length_ang": 2.402, "bond_order": 0.94, "charge": 0.18, "angle_from_the_leaving_atom": 115}, {"atoms": "Si2–Ge4", "group": "GeH₃", "length_ang": 2.404, "bond_order": 0.94, "charge": 0.18, "angle_from_the_leaving_atom": 71}, {"atoms": "Si2–O9", "group": "OH", "length_ang": 1.651, "bond_order": 0.8, "charge": -0.92, "hydrogen_bonds_accepted": 2, "angle_from_the_leaving_atom": 42}], "other_changing_bonds": [{"atoms": "Ge5–H30", "length_ang": 1.849, "bond_order": 0.54}, {"atoms": "O9–H30", "length_ang": 1.243, "bond_order": 0.38}]}, {"point": "the products' complex", "molecules": "Ge₃SiH₉O⁻ + GeH₄ + NH₄⁺ + 3 H₂O", "free_energy_at_25_C_kJ_per_mol": {"ωB97M-V": -11.4, "PBE0-D3(BJ)": -2.6, "r²SCAN-D4": -15.5, "LC-ωPBE-D3(BJ)": -9.6, "ωB97M-V in C-PCM": -2.6}, "energy_without_thermal_terms_by_ωB97M-V_kJ_per_mol": -61.7, "centre": "Si2", "centre's_charge": 0.68, "centre's_neighbours": [{"atoms": "Si2–Ge5", "group": "GeH₄, which leaves", "length_ang": 4.633, "bond_order": 0, "charge": 0.38}, {"atoms": "Si2–Ge1", "group": "GeH₃", "length_ang": 2.409, "bond_order": 0.92, "charge": 0.16}, {"atoms": "Si2–Ge3", "group": "GeH₃", "length_ang": 2.406, "bond_order": 0.92, "charge": 0.15}, {"atoms": "Si2–Ge4", "group": "GeH₃", "length_ang": 2.407, "bond_order": 0.92, "charge": 0.16}, {"atoms": "Si2–O6", "group": "O", "length_ang": 1.619, "bond_order": 0.89, "charge": -1.01, "hydrogen_bonds_accepted": 3}]}], "barrier": {"at_25_C_kJ_per_mol": {"ωB97M-V": 90.7, "PBE0-D3(BJ)": 88.3, "r²SCAN-D4": 83.5, "LC-ωPBE-D3(BJ)": 104.6, "ωB97M-V in C-PCM": 89.9}, "range_over_the_methods_kJ_per_mol": 21.1, "that_range_as_percent_of_ωB97M-V's_barrier": 23, "by_ωB97M-V_it_runs": "from the separate reactants to saddle 2", "its_parts_by_ωB97M-V_kJ_per_mol": {"energy_in_a_vacuum": 67.9, "the_continuum": -37.9, "zero_point_energy": 4.8, "thermal_enthalpy": -0.1, "minus_T_times_entropy": 56.1}, "the_same_rise_by_the_structures'_B3LYP-D4_kJ_per_mol": 105.2}, "rates": [{"celsius": 25, "barrier_by_ωB97M-V_kJ_per_mol": 90.7, "log10_of_the_rate_per_second_with_1_mol_per_L_of_etchant": {"ωB97M-V": -3.1, "PBE0-D3(BJ)": -2.7, "r²SCAN-D4": -1.8, "LC-ωPBE-D3(BJ)": -5.5, "ωB97M-V in C-PCM": -3.0}, "log10_of_the_dilute_rate_constant_from_the_separate_reactants_by_ωB97M-V_L_per_mol_s": -3.1}, {"celsius": 80, "barrier_by_ωB97M-V_kJ_per_mol": 101.1, "log10_of_the_rate_per_second_with_1_mol_per_L_of_etchant": {"ωB97M-V": -2.1, "PBE0-D3(BJ)": -1.7, "r²SCAN-D4": -1.0, "LC-ωPBE-D3(BJ)": -4.1, "ωB97M-V in C-PCM": -2.0}}], "net_reaction": {"about": "That bond's reaction with the neutral reagent, between separate molecules in the continuum with no explicit water, each at 1 mol/L but for water, which is pure. Against eight measured equilibria, ωB97M-V's net reactions are 28 kJ/mol (109%) too favourable for the four in which HF replaces a borate's OH, and 6 (47%) off on average for the rest.", "smiles": "O + [GeH3][Si]([GeH3])([GeH3])[GeH3] >> O[Si]([GeH3])([GeH3])[GeH3] + [GeH4]", "free_energy_at_25_C_kJ_per_mol": {"ωB97M-V": -40.4, "PBE0-D3(BJ)": -23.0, "r²SCAN-D4": -36.6, "LC-ωPBE-D3(BJ)": -29.8, "CCSD(T)": -34.1, "ωB97M-V in C-PCM": -44.6}, "energy_without_thermal_terms_by_ωB97M-V_kJ_per_mol": -18.7}, "other_saddles_or_held_points": {"about": "These are the structures' own B3LYP-D4 energies, with no thermal terms, above the reactants' complex. None is on the paths above.", "list": [{"between": ["the reactants' complex", "a side reaction's product"], "is_a_saddle": true, "energy_kJ_per_mol": 120.7, "changing_bonds_ang": ["Si–Ge 2.67", "Si–O 1.87", "O–H 1.42", "N–H 1.53", "O–H 1.07", "O–H 1.14", "O–H 1.29", "O–H 1.07"]}]}, "starts_in_the_search": 10014, "series": ["Si–GeH₃, with H or GeH₃ on the centre, in which what changes is the number of GeH₃ groups on the centre", "Si–GeH₃, with OH or GeH₃ on the centre, in which what changes is the number of GeH₃ groups on the centre", "Si–GeH₃, with F or GeH₃ on the centre, in which what changes is the number of GeH₃ groups on the centre", "Si–GeH₃, with GeH₃ or OSiH₃ on the centre, in which what changes is the number of OSiH₃ groups on the centre", "Si(GeH₃)₃–GeH₃ with each etchant"], "structures_ang": {"the separate cluster": ["Ge 1.841 -1.456 0.457", "Si -0.002 -0.003 0.002", "Ge -2.052 -1.191 0.312", "Ge 0.139 0.776 -2.253", "Ge 0.071 1.870 1.486", "H 1.792 -1.970 1.913", "H 1.818 -2.680 -0.484", "H 3.182 -0.719 0.255", "H -2.167 -1.719 1.758", "H -2.137 -2.396 -0.649", "H -3.263 -0.273 0.038", "H 0.094 -0.407 -3.244", "H -1.035 1.722 -2.582", "H 1.457 1.546 -2.484", "H 1.375 2.672 1.290", "H -1.120 2.818 1.228", "H 0.008 1.409 2.958"], "the reactants' complex": ["Ge -1.153 -1.366 -2.663", "Si -1.896 -0.226 -0.694", "Ge -4.182 0.408 -1.000", "Ge -1.749 -1.687 1.192", "Ge -0.614 1.754 -0.309", "O 2.328 0.236 -2.372", "N 0.768 0.849 3.187", "O 3.770 1.697 -0.390", "O 2.108 -1.597 -0.348", "O 2.885 0.031 1.706", "H 0.061 -2.271 -2.378", "H -2.287 -2.256 -3.219", "H -0.758 -0.356 -3.762", "H -4.336 1.347 -2.216", "H -5.067 -0.834 -1.241", "H -4.720 1.147 0.245", "H -2.068 -0.930 2.499", "H -0.330 -2.282 1.330", "H -2.744 -2.861 1.060", "H -1.266 2.595 0.811", "H -0.568 2.616 -1.589", "H 0.829 1.434 0.110", "H 2.156 -0.460 -1.690", "H 1.458 0.623 -2.556", "H 0.495 1.802 2.934", "H -0.052 0.260 3.020", "H 0.929 0.848 4.197", "H 3.286 1.283 -1.137", "H 3.489 1.167 0.387", "H 2.363 -1.056 0.442", "H 1.214 -1.918 -0.156", "H 2.107 0.335 2.286", "H 3.545 -0.334 2.315"], "saddle 1": ["Ge 0.195 1.651 -0.840", "Si -0.033 -0.609 -1.591", "Ge 1.923 -1.984 -1.653", "Ge -0.084 -0.063 -4.013", "Ge -2.179 -1.654 -1.483", "O 2.214 -0.208 1.721", "N -1.953 -0.054 2.029", "O -0.900 2.049 3.645", "O 0.023 -1.074 0.605", "O 1.720 2.166 2.897", "H -0.475 1.954 0.517", "H -0.410 2.635 -1.871", "H 1.690 2.028 -0.702", "H 3.135 -1.237 -1.046", "H 1.747 -3.290 -0.842", "H 2.329 -2.393 -3.092", "H -0.167 -1.310 -4.950", "H -1.291 0.819 -4.464", "H 1.159 0.717 -4.550", "H -2.805 -1.917 -2.875", "H -3.182 -0.771 -0.702", "H -2.117 -3.015 -0.747", "H 1.367 -0.555 1.277", "H 2.864 -0.161 1.004", "H -2.666 0.311 1.391", "H -2.385 -0.768 2.623", "H -1.593 0.723 2.626", "H 0.055 2.125 3.388", "H -1.294 2.899 3.396", "H 0.007 -2.034 0.733", "H -1.141 -0.493 1.447", "H 2.311 2.216 3.663", "H 1.937 1.299 2.456"], "intermediate 1": ["Ge -2.460 -2.362 -1.901", "Si -1.278 -0.304 -0.631", "Ge -1.345 0.828 -2.742", "Ge -3.211 -0.278 0.786", "Ge 0.528 -1.816 -0.193", "O 2.802 0.065 3.183", "N 2.032 1.742 -0.834", "O 0.133 0.390 2.824", "O -0.407 1.067 0.266", "O 4.049 1.140 1.014", "H -2.682 -3.695 -1.088", "H -1.746 -2.932 -3.185", "H -3.913 -2.128 -2.463", "H -2.777 0.887 -3.327", "H -0.478 0.090 -3.792", "H -0.821 2.290 -2.693", "H -4.517 -0.125 -0.032", "H -3.342 -1.609 1.567", "H -3.214 0.858 1.845", "H 0.075 -2.951 0.757", "H 0.994 -2.503 -1.499", "H 1.787 -1.175 0.446", "H 4.552 1.903 1.336", "H 2.946 -0.892 3.218", "H 1.097 1.510 -0.398", "H 2.049 2.728 -1.111", "H 2.166 1.163 -1.669", "H -0.074 0.679 1.894", "H -0.269 1.060 3.396", "H 1.823 0.174 3.061", "H -0.919 1.891 0.297", "H 3.617 0.754 1.821", "H 2.804 1.552 -0.148"], "saddle 2": ["Ge 0.912 1.678 -0.658", "Si 0.034 -0.553 -1.359", "Ge 2.190 -1.532 -1.744", "Ge -1.095 0.239 -3.323", "Ge -1.076 -3.036 -1.866", "O 1.176 -1.159 2.190", "N -2.169 1.319 1.568", "O -0.270 2.891 2.877", "O -0.725 -0.684 0.192", "O 1.573 1.070 3.712", "H 1.857 1.718 0.582", "H -0.162 2.766 -0.339", "H 1.763 2.325 -1.793", "H 3.269 -0.495 -2.147", "H 2.681 -2.180 -0.423", "H 2.193 -2.649 -2.815", "H -1.038 -0.768 -4.495", "H -2.593 0.461 -2.997", "H -0.552 1.595 -3.845", "H -0.697 -3.540 -3.307", "H -2.642 -3.249 -1.895", "H -0.644 -4.289 -1.007", "H 0.496 -0.964 1.507", "H 1.958 -1.426 1.681", "H -2.709 1.891 0.910", "H -2.813 0.885 2.238", "H -1.477 1.927 2.077", "H 0.415 2.248 3.195", "H 0.169 3.391 2.171", "H -1.256 -1.497 0.268", "H -1.655 0.577 1.040", "H 1.439 0.794 4.632", "H 1.448 0.247 3.174"], "intermediate 2": ["Ge -1.635 0.864 -2.875", "Si -0.188 -0.775 -1.889", "Ge 1.947 -0.755 -2.978", "Ge -1.182 -2.945 -1.991", "Ge 1.865 2.085 0.510", "O -1.001 2.100 2.785", "N 0.865 0.137 3.573", "O 0.344 -2.082 1.907", "O -0.021 -0.435 -0.249", "O -2.325 0.438 1.037", "H -2.968 0.952 -2.097", "H -1.959 0.515 -4.344", "H -0.984 2.265 -2.850", "H 2.974 -1.598 -2.192", "H 1.815 -1.357 -4.394", "H 2.508 0.675 -3.122", "H -2.528 -2.965 -1.234", "H -0.259 -4.006 -1.355", "H -1.447 -3.349 -3.456", "H 1.072 3.327 1.143", "H 2.861 1.919 1.750", "H 2.854 2.974 -0.369", "H -0.422 2.649 2.226", "H -1.534 1.569 2.142", "H 0.156 0.879 3.344", "H 0.662 -0.725 3.012", "H 1.798 0.487 3.329", "H 0.185 -1.571 1.077", "H -0.504 -2.508 2.104", "H 0.593 0.355 -0.027", "H 0.837 -0.080 4.575", "H -1.534 0.089 0.565", "H -2.846 0.873 0.344"], "saddle 3": ["Ge -2.190 -0.989 -1.116", "Si -0.043 0.076 -1.230", "Ge 1.586 -1.596 -1.798", "Ge -0.115 1.660 -3.036", "Ge 1.517 3.664 0.046", "O -2.231 -1.481 2.684", "N 0.152 -2.720 1.874", "O 1.965 -0.582 1.822", "O 0.339 0.809 0.199", "O -1.470 1.073 2.171", "H -3.256 -0.066 -0.482", "H -2.154 -2.293 -0.288", "H -2.682 -1.364 -2.534", "H 1.467 -2.863 -0.918", "H 1.431 -2.050 -3.268", "H 3.025 -1.055 -1.628", "H 1.253 2.329 -3.303", "H -1.141 2.788 -2.784", "H -0.535 0.937 -4.337", "H 2.911 3.835 -0.671", "H 0.684 4.761 -0.720", "H 1.807 4.432 1.393", "H -2.905 -1.717 2.028", "H -2.013 -0.531 2.491", "H 0.424 -3.481 2.503", "H 0.051 -3.090 0.923", "H -0.760 -2.303 2.187", "H 2.772 -0.776 1.320", "H 1.414 -0.018 1.214", "H 0.814 1.956 0.138", "H 0.893 -1.974 1.873", "H -0.822 0.998 1.419", "H -2.186 1.630 1.830"], "the products' complex": ["Ge 1.378 -2.585 -0.058", "Si 0.968 -0.493 -1.179", "Ge 2.808 0.969 -0.664", "Ge 1.100 -0.959 -3.537", "Ge 0.231 -0.511 3.395", "O -0.457 0.172 -0.791", "N -0.771 2.313 0.742", "O -2.047 1.052 -2.747", "O -2.349 -1.033 0.588", "O -3.034 1.165 2.063", "H 0.090 -3.439 0.038", "H 1.914 -2.424 1.384", "H 2.423 -3.432 -0.826", "H 4.170 0.329 -1.025", "H 2.718 2.304 -1.444", "H 2.867 1.339 0.838", "H 0.819 0.305 -4.388", "H 0.069 -2.026 -3.982", "H 2.495 -1.483 -3.953", "H 0.717 0.182 2.118", "H -0.601 -1.752 3.031", "H -0.633 0.462 4.217", "H 0.024 2.466 1.369", "H -1.914 -1.658 1.187", "H -1.617 2.075 1.302", "H -0.940 3.165 0.199", "H -0.574 1.479 0.090", "H -1.494 1.061 -3.542", "H -1.440 0.718 -2.027", "H -2.867 0.330 1.551", "H -1.601 -0.626 0.053", "H 1.446 -0.946 4.235", "H -3.900 1.477 1.762"]}, "run_times": ["search by a learned potential (OrbMol-v2) plus a model of solvation (33 atoms): 688 s on 32 vCPUs (Intel Xeon).", "convergence of saddles, with the descents to their ends, by B3LYP-D4 in C-PCM water, in PySCF, 7 runs (33 atoms): 357 to 3,495 s each on 16 vCPUs (AMD EPYC, Intel Xeon).", "relaxation of the lowest candidates by B3LYP-D4 in C-PCM water, in PySCF, 5 runs (33 atoms): 163 to 1,453 s each on 16 vCPUs (AMD EPYC, Intel Xeon).", "vibrations by B3LYP-D4 in C-PCM water, in PySCF, 7 runs (33 atoms): 1,316 to 1,945 s each on 32 vCPUs (AMD EPYC, Intel Xeon).", "search by a learned potential (OrbMol-v2) plus a model of solvation, 3 runs (15 to 17 atoms): 23 to 433 s each on 16 vCPUs (AMD EPYC).", "relaxation of the lowest candidates by B3LYP-D4 in C-PCM water, in PySCF, 2 runs (15 to 17 atoms): 36 to 55 s each on 8 vCPUs (AMD EPYC, Intel Xeon).", "vibrations by B3LYP-D4 in C-PCM water, in PySCF, 2 runs (15 to 17 atoms): 199 to 313 s each on 16 vCPUs (Intel Xeon).", "relaxation of the lowest candidates by B3LYP-D4 in C-PCM water, in PySCF, 3 runs (3 to 16 atoms): 17 to 155 s each on 4 vCPUs (AMD EPYC).", "vibrations by B3LYP-D4 in C-PCM water, in PySCF, 3 runs (3 to 16 atoms): 7 to 267 s each on 4 vCPUs (AMD EPYC).", "search by a learned potential (OrbMol-v2) plus a model of solvation, 2 runs (3 to 5 atoms): 10 to 15 s each on 4 vCPUs (AMD EPYC).", "def2-TZVPD single points in PySCF, in four functionals in SMD water, and in ωB97M-V also in C-PCM and a vacuum, 7 runs (33 atoms): 1,038 to 1,193 s each on 8 vCPUs (AMD EPYC).", "def2-TZVPD single points in PySCF, in four functionals in SMD water, and in ωB97M-V also in C-PCM and a vacuum, 5 runs (3 to 17 atoms): 18 to 274 s each on 4 vCPUs (AMD EPYC)."]}